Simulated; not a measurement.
{"formula": "Ag5SbS4", "space_group": "Cmc2_1", "property": "doping limits", "method": {"name": "r²SCAN supercells of the charged native defects, at one k-point, corrected for their size, and set against HSE06's band edges", "program": "VASP 6.6.1, with our DFT code for the band edges and the permittivity, and pydefect 0.10.1 for the correction", "known_error": "Where two crystals' limits differed by 0.75 eV or more, the one with the lower value had reached the higher measured carrier density in 26 of 26 p-type pairs, mostly against three oxides, and 36 of 47 n-type ones, and in wide gaps the limits can be too hopeful by 0.7 eV or more."}, "notes": ["A limit is the Fermi level at which the first of these native defects costs nothing, and says nothing of whether a dopant dissolves or is shallow.", "The remaining notes are on the crystal's structure and ground state.", "r²SCAN puts Cu's and Ag's filled d levels too high, so such a compound's gap is typically 0.6 to 1.1 eV too narrow, and can close."], "caution": "Some of these results are doubtful; see the notes after them.", "values": {"host_band_gap_eV": 1.56, "p_type_limit_above_valence_band_eV": null, "n_type_limit_below_conduction_band_eV": 0.58, "growth_for_these_limits": "the best for each doping"}, "structure": {"cell": {"a": 7.79, "b": 12.387, "c": 8.811}, "sites": [["Ag", "4a", 0, 0.1426, 0], ["Ag", "8b", 0.1927, 0.0592, 0.3485], ["Ag", "8b", 0.1845, 0.3776, 0.161], ["Sb", "4a", 0, 0.3267, 0.5645], ["S", "4a", 0, 0.0254, 0.6522], ["S", "4a", 0, 0.4843, 0.9713], ["S", "8b", 0.2318, 0.2659, 0.3974]], "relaxed_in": "r²SCAN", "starting_structure": "a measured one from the Crystallography Open Database"}, "ground_state": {"method": "r²SCAN", "program": "our DFT code", "energy_above_hull_meV_per_atom": 8, "magnetic_order": "none"}, "notes_on_the_results": {"notes": ["The limits are from vacancies of Ag, Sb and S; interstitial Ag, Sb and S; the antisites S on Ag, S on Sb, Ag on S, Sb on Ag, Ag on Sb and Sb on S. Net charges are in brackets, with any spin. With its electrons paired, each is taken at its usual charges, or, if it has none, at growing charges of both signs, up to one that is too great for it, and beyond 4 only as far as its ions' full charges lead. Unpaired electrons are tried where one of those states has a level for them. A listed state needn't be the defect's stable one anywhere in the gap, and at a high charge may include carriers that the host traps beside it. The supercell has 60 atoms, and its images lie 11.5 Å apart. There, at one mean-value k-point, away from Γ, VASP relaxed 77 defect structures with PBEsol, and then, with r²SCAN, each defect's best at each charge that it held. A relaxation stops, often at its first step in the second functional, once it is predicted to gain under 4 meV more in the first or 8 meV in the second, and that gain is counted. One that runs out of steps may have up to 50 meV left. The size correction (after Kumagai and Oba) uses a static permittivity taken as 15.2 to 19.0 by axis. In our DFT code's perturbation theory with r²SCAN a polar vibration is too near zero in frequency to fix the permittivity, and that vibration is taken as real and very soft.", "Aligned by the mean electrostatic potential, HSE06's valence-band top lies 0.45 eV below r²SCAN's, and its conduction-band bottom 0.11 eV above r²SCAN's, whose gap is 1.00 eV with the supercell's settings. These values leave out spin–orbit coupling, which narrows the ground state's gap by 0.03 eV. The chemical potentials are bounded by the crystal's competing phases, calculated in our DFT code with r²SCAN at 0 K. Any lower form of its own formula is ignored. These energies put the crystal 8 meV per atom above its competing phases of other formulas, which is within the functional's error, so it is taken as level with them, which narrows the chemical potentials' range or fixes them.", "p-type limit: not settled, since the whole cell rearranged around one form of the S vacancy (2+), interstitial Sb (5+), one form of interstitial Sb (3+) and one form of Sb on Ag (2+), which might pin first. The structures that did settle put it at −0.17 eV or more, counted from the valence-band top into the gap. Only with the Fermi level at that value would Sb on Ag (2+) cost nothing. This is with chemical potentials, counted from the elements at 0 K, of −0.17 eV for Ag, −0.91 eV for Sb and −0.04 eV for S, in equilibrium with solid Ag₂S from the Materials Project, solid Ag₃SbS₃ from the Materials Project and solid AgS₂ (structure by analogy). The limit depends on how stable solid AgS₂ really is, for which only a predicted structure was used.", "In that growth, with the Fermi level at the valence-band top, the formation energies, in the order in which the donors would pin it, are 0.34 eV for Sb on Ag (2+), 0.58 eV for the S vacancy (2+), 0.30 eV for interstitial Ag (+), 0.43 eV for S on Sb (+), 0.54 eV for Ag on S (+), 0.56 eV for S on Ag (+), 2.23 eV for interstitial Sb (3+), 2.08 eV for interstitial Sb (2+, spin 1/2), 1.20 eV for Sb on Ag (+, spin 1/2) and 1.43 eV for the S vacancy (+, spin 1/2). Where a defect costs more at a greater charge, by these energies it never takes that charge with the Fermi level in the gap. For interstitial Sb (+) there is only a rough estimate from PBEsol, by which it would pin the Fermi level later. Sb on Ag (2+) has 4 S at 2.55 to 2.78 Å, where Ag had 3 S at 2.48 to 2.54 Å, and one S atom has moved 0.8 Å towards the defect's site.", "n-type limit: 0.58 eV, counted from the conduction-band bottom into the gap. With the Fermi level there, the Ag vacancy (−) costs nothing. This is with chemical potentials, counted from the elements at 0 K, of 0.00 eV for Ag, −0.40 eV for Sb and −0.37 eV for S, in equilibrium with elemental Ag, solid Ag₂S from the Materials Project and solid Ag₃SbS₃ from the Materials Project.", "In that growth, with the Fermi level at the conduction-band bottom, the formation energies, in the order in which the acceptors would pin it, are −0.58 eV for the Ag vacancy (−), 0.60 eV for Sb on S (−), 1.93 eV for Ag on S (3−), 2.59 eV for Ag on S (4−, spin 1/2), 1.47 eV for Ag on S (2−, spin 1/2) and 1.11 eV for Ag on S (−). Where a defect costs more at a greater charge, by these energies it never takes that charge with the Fermi level in the gap. For the S vacancy (2−), the Sb vacancy (3−), interstitial S (2−), a lower form of Ag on S (3−) and Ag on Sb (2−) there is only a rough estimate from PBEsol, by which each would pin the Fermi level later. Around the Ag vacancy (−), its 3 nearest S (at first 2.52 to 2.68 Å away) move by under 0.05 Å on average, and its 3 nearest Ag (at first 2.95 to 3.02 Å away) move by 0.3 to 0.8 Å inwards.", "S on Ag (3+), S on Ag (2+), Ag on S (3+), Ag on S (2+), Sb on Ag (4+) and Sb on Ag (3+) are left out, since each doesn't hold that charge here, and takes electrons from the valence band or from distant atoms. Whether a defect holds a charge was tested only in PBEsol or r²SCAN, so a state that is left out might be held with the Fermi level between r²SCAN's band edge and HSE06's. A hole or an electron in a wide orbital that is made of a band's own states is taken to move with that band's edge from r²SCAN to HSE06. The formation energies above include that change, which is 0.45 eV for the S vacancy (+, spin 1/2), 0.90 eV for interstitial Sb (3+), 0.45 eV for interstitial Sb (2+, spin 1/2) and 0.11 eV for Ag on S (4−, spin 1/2)."]}, "run_times": {"this_property": ["Our DFT code, r²SCAN single point (20 atoms, 36 k-points): 21 s on 4 vCPUs (AMD EPYC).", "Our DFT code, HSE06 single point with band energies (20 atoms, 45 k-points, bands at 1 k-point): 5.5 min on 16 vCPUs (AMD EPYC).", "Our DFT code, r²SCAN single point with band energies (20 atoms, 48 k-points, bands at 4 k-points): 32 s on 4 vCPUs (AMD EPYC).", "Our DFT code, r²SCAN DFPT Γ-point phonons, permittivity and Born charges with their ground state (20 atoms, 60 k-points, further k-points of its own for the field's response): 5.0 min on 16 vCPUs (AMD EPYC).", "Our DFT code, r²SCAN DFPT Γ-point phonons with their ground state (20 atoms, 240 k-points): 7.7 min on 16 vCPUs (AMD EPYC).", "pydefect, finite-size charge corrections, 94 runs: 2 to 3 s each on 4 vCPUs, summing to 3.2 min.", "Its runs, timed or not, include those on the perfect crystal, and any on an element, but not those behind its hull of competing phases."]}}